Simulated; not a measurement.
{"formula": "MgV2O6", "space_group": "Pbcn", "property": "point defect", "of": {"defect": "Si on V's site"}, "method": {"name": "HSE06 supercell at one k-point, with the atoms held where r²SCAN left them after a search in PBEsol, and corrected for its size", "program": "VASP 6.6.1, with our DFT code for the band gap and the permittivities, and pydefect 0.10.1 for the correction", "known_error": "Only two deep acceptors' levels were checked, which were 0.06 and 0.13 eV deeper than measured."}, "notes": ["Charges from +3 to −1 were calculated, in a supercell of 144 atoms whose images lie 11.1 Å apart. There, at one mean-value k-point, away from Γ, VASP relaxed 19 defect structures with PBEsol, and then, with r²SCAN, the best at each charge that the defect held. A relaxation stops, often at its first step in the second functional, once it is predicted to gain under 4 meV more in the first or 8 meV in the second, and that gain is counted. One that runs out of steps may have up to 50 meV left. The size correction (after Kumagai and Oba) uses a static permittivity of 17 to 29 by axis.", "This Si has no valence electron left to give once the defect's charge is −1, so at +1 the further holes are on the host's atoms, some of which may have formed a new bond. Only the nearest neighbours are listed, so longer bonds may be left out.", "The remaining notes are on the crystal's structure and ground state.", "A real form can lie above another if it is made at high pressure or temperature. DFT can also misrank two forms, as r²SCAN puts rutile above anatase, and hcp Co above bcc.", "In our tests on thirteen oxides of pentavalent V, the gap in r²SCAN was from 13% narrower than the measured one to 30% wider, and more often wider."], "caution": "Some of these results are doubtful; see the notes after them.", "structure": {"cell": {"a": 13.548, "b": 5.57, "c": 4.8}, "sites": [["Mg", "4c", 0, 0.1825, 0.25], ["V", "8d", 0.1624, 0.3154, 0.7452], ["O", "8d", 0.0837, 0.1219, 0.6022], ["O", "8d", 0.0986, 0.401, 0.0476], ["O", "8d", 0.2464, 0.3617, 0.4021]], "relaxed_in": "r²SCAN", "starting_structure": "a calculated one from the Materials Project"}, "values": {"host_band_gap_eV": 3.56, "stable_charges": [2, 1, 0, -1], "transition_levels": [{"charges": "+2/+1", "above_valence_band_eV": 0.88, "below_conduction_band_eV": 2.68}, {"charges": "+1/0", "above_valence_band_eV": 1.08, "below_conduction_band_eV": 2.48}, {"charges": "0/-1", "above_valence_band_eV": 1.4, "below_conduction_band_eV": 2.16}]}, "ground_state": {"method": "r²SCAN", "program": "our DFT code", "energy_above_hull_meV_per_atom": 21, "magnetic_order": "none"}, "notes_on_the_results": {"notes": ["VASP then ran HSE06 on four of the defect's structures and on the perfect cell, with the atoms held. Those are the states that were stable in r²SCAN or might become so, and the hybrid hasn't tested any other charge. The valence-band top is the perfect cell's highest level, moved by r²SCAN's step from its k-point to the true top, and the gap of 3.6 eV is HSE06's by our DFT code.", "As the Fermi level rises through the gap, the defect's charge goes from +2 to +1, then 0, then −1. (+2/+1) lies 0.88 eV above the valence-band top and 2.68 eV below the conduction-band bottom. (+1/0) lies 1.08 eV above the valence-band top and 2.48 eV below the conduction-band bottom. (0/−1) lies 1.40 eV above the valence-band top and 2.16 eV below the conduction-band bottom.", "Counting from the valence-band top, the study from r²SCAN's energies, in the same gap, has (+2/0) at 0.75 eV; (0/−1) at 1.38 eV.", "At a charge of −1, it has 5 O at 1.64 to 1.86 Å, where V had 5 O at 1.66 to 2.03 Å. At a charge of 0, with one unpaired electron and 77% of the atoms' spin on one O, it has 6 O at 1.73 to 1.88 Å, where V had 5 O at 1.66 to 2.03 Å, and lies 0.3 Å off the site. At a charge of +1, it has 6 O at 1.71 to 1.87 Å, where V had 5 O at 1.66 to 2.03 Å, and lies 0.4 Å off the site, and one O atom has moved 0.8 Å off its site. At a charge of +2, with one unpaired electron and 90% of the atoms' spin on two O, it has 6 O at 1.66 to 1.91 Å, where V had 4 O at 1.66 to 2.02 Å, and lies 0.6 Å off the site, and one O atom has moved 0.8 Å off its site.", "At a charge of +2, HSE06 leaves a force of 1.5 eV/Å, net of any in the perfect cell, on an atom, so that state might gain up to some tenths of an eV by relaxing.", "The charge +1 is stable by only 0.10 eV, which is within this method's error, so it may not be stable at all. In such a compound of V, HSE06's gap may be too wide as well as too narrow, and the levels' depths err with it.", "The remaining notes are on the crystal's structure and ground state.", "The crystal lies 21 meV per atom above another structure of this formula, one built by analogy with a form of NiV₂O₆, in space group C2/c.", "Another structure of this formula, a measured one (COD 1522587) in space group C2/m, lies 8 meV per atom below the crystal."]}, "run_times": {"this_property": ["Our DFT code, r²SCAN single point (36 atoms, 24 k-points): 20 s on 4 vCPUs (AMD EPYC).", "Our DFT code, HSE06 single point with band energies (36 atoms, 24 k-points, bands at 2 k-points): 2.7 min on 16 vCPUs (AMD EPYC).", "Our DFT code, r²SCAN single point with band energies (36 atoms, 64 k-points, bands at 4 k-points): 12 s on 16 vCPUs (AMD EPYC).", "Our DFT code, r²SCAN DFPT Γ-point phonons, permittivity and Born charges with their ground state (36 atoms, 40 k-points, further k-points of its own for the field's response): 2.1 min on 16 vCPUs (AMD EPYC).", "pydefect, finite-size charge corrections, 23 runs: 2 to 4 s each on 4 vCPUs, summing to 67 s.", "Its runs, timed or not, include those on the perfect crystal, and the semilocal search for the defect's structures."]}}